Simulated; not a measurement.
{"formula": "Rb2LiRhF6", "space_group": "R-3m", "property": "relaxed structure and formation energy", "method": {"name": "r²SCAN", "program": "dft", "known_error": "On oxides and halides in our tests, it missed measured formation enthalpies by 0.07 eV per atom and volumes by 1% on average. Its competing phases and elements may have used any of our builds. Put on one zero, their energies agreed within 0.13 meV per atom in nine of ten, but about one magnetic run in fifty ended in another state."}, "notes": ["A learned potential took the relaxation's first steps, and DFT finished it. No distortion of lower symmetry was looked for, except any that an order of spins or orbitals brings, so the crystal may be unstable against one.", "The hull is built from a list of measured and predicted phases of these elements, in the same method. Most of those were relaxed by a learned potential and then loosely by DFT, which in a few left the potential's cell as it was.", "In our tests the cohesive energies of 22 transition metals missed by 0.4 eV per atom on average, and a compound carries its elements' errors in proportion.", "A label such as Rb1 counts that element's sites, in the structure's order.", "The formation energy is relative to bcc Rb, bcc Li, fcc Rh and F₂ molecules.", "In our tests on compounds of Rh, Ir, Pd, Pt or Au with oxygen or a halogen, the gap in r²SCAN was typically 30 to 50% narrower than HSE06's, which may itself be too wide."], "structure": {"cell": {"a": 5.874, "c": 28.83}, "sites": [["Rb", "6c", 0, 0, 0.1273], ["Rb", "6c", 0, 0, 0.2856], ["Li", "6c", 0, 0, 0.4053], ["Rh", "3a", 0, 0, 0], ["Rh", "3b", 0, 0, 0.5], ["F", "18h", 0.1517, 0.8483, 0.457], ["F", "18h", 0.1618, 0.8382, 0.039]], "relaxed_in": "r²SCAN", "before_relaxation": {"source": "a guess, made by putting other elements into another crystal's structure, and relaxing or resizing it with learned potentials", "space_group": "R-3m", "cell": {"a": 5.882, "c": 28.828}, "sites": [["Rb", "6c", 0, 0, 0.1276], ["Rb", "6c", 0, 0, 0.2862], ["Li", "6c", 0, 0, 0.4056], ["Rh", "3a", 0, 0, 0], ["Rh", "3b", 0, 0, 0.5], ["F", "18h", 0.1516, 0.8484, 0.4569], ["F", "18h", 0.1617, 0.8383, 0.0389]]}}, "values": {"formation_energy_eV_per_atom": -2.667, "energy_above_hull_meV_per_atom": 0, "cohesive_energy_eV_per_atom": 4.05, "band_gap_eV": 2.6, "gap_is_direct": true, "least_direct_gap_eV": 2.6, "density_g_per_cm3": 4.57, "volume_Å3_per_atom": 14.36, "magnetic_order": "none", "dimensions_of_bonding": 3, "is_polar": false, "nearest_neighbours_Å": {"Rh–F": 1.98, "Li–F": 1.99, "Rb–F": 2.86}, "neighbours": {"Rb1": "12 F (6 at 2.94, 3 at 3.01 and 3 at 3.03 Å) [RbF₁₂ anticuboctahedron]", "Rb2": "12 F (3 at 2.86, 6 at 2.95 and 3 at 3.05 Å) [RbF₁₂ cuboctahedron]", "Li": "6 F (3 at 1.99 and 3 at 2.15 Å) [LiF₆ octahedron, angles 77 to 99°]", "Rh1 and Rh2": "6 F at 1.98 to 1.99 Å [RhF₆ octahedron, angles 85 to 95°]", "F1 and F2": "1 Rh at 1.98 to 1.99 Å, 1 Li at 1.99 to 2.15 Å and 4 Rb at 2.86 to 3.05 Å"}, "shortest_distances_of_other_pairs_Å": {"Li–Rh": 2.73, "Rb–Li": 3.45, "Rb–Rh": 3.58}, "lowest_mixture_of_other_formulas": [{"formula": "Rb2RhF5", "space_group": "P2_12_12_1", "share_of_atoms": 0.8, "formation_energy_eV_per_atom": -2.502, "structure_is_by_analogy": true}, {"formula": "LiF", "space_group": "Fm-3m", "share_of_atoms": 0.2, "formation_energy_eV_per_atom": -3.171, "structure_is_from": "the Materials Project"}], "energy_above_that_mixture_meV_per_atom": -31}, "notes_on_the_results": {"notes": ["Through its 6 F, Li shares a face with 1 Rh, and corners with 3 Rh. Through its 6 F, Rh1 shares corners with 6 Li. Through its 6 F, Rh2 shares faces with 2 Li. That count leaves out Rb.", "Another structure of this formula, one from the Materials Project in space group Fm-3m, lies 4 meV per atom above the crystal, which counts as a tie, and its volume is about 3% smaller.", "The relaxed crystal is itself among the listed phases, one built by analogy with a form of Rb₂LiAlF₆.", "No moments survive from a start with parallel spins.", "The band gap is direct, at the zone-boundary point k = (0, 0.5, 1). The conduction bands are as low at the zone-boundary point k = (0.5, 0, 0.5), to within 0.01 eV. Here k is in the reciprocal axes of the conventional cell."]}, "run_times": {"relaxation_and_ground_state": ["The learned potential PET-MAD, first guess at the structure, which DFT may not use (20 atoms): 10 s on 4 vCPUs (AMD EPYC).", "r²SCAN single point, 2 runs (20 atoms): 21 s (32 k-points, spin-polarised) and 36 s (196 k-points) on 4 vCPUs (Intel Xeon).", "r²SCAN relaxation (20 atoms, 32 k-points, 5 steps): 25 s on 4 vCPUs (Intel Xeon).", "r²SCAN single point with band energies (20 atoms, 32 k-points, bands at 41 k-points): 12 s on 16 vCPUs (Intel Xeon).", "r²SCAN single point with band energies (20 atoms, 32 k-points, bands at 33 k-points): 29 s on 4 vCPUs (Intel Xeon).", "Together these used 11 vCPU-minutes."]}}